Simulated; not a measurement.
{"material": "amorphous Sn₆₇W₁₉Ga₁₄ oxide", "family": "amorphous oxide semiconductors", "design": {"base": "Sn", "second": "Ga", "second_percent": 14, "third": "W", "third_percent": 19, "fourth": null, "fourth_percent": 0}, "nominal_atomic_percent": {"Ga": 4.49, "O": 67.95, "Sn": 21.47, "W": 6.09}, "method": "One cell of this glass, which learned potentials quenched from the melt and DFT then relaxed. One cell's values scatter about the glass's. Springs kept the hot anions from pairing. So fast a quench leaves more disorder than a real glass has, and the composition may really crystallise or unmix. VASP then calculated the cells in r²SCAN+rVV10 at one k-point, without spin. A cell counts as relaxed if no force is over 0.15 eV/Å. A learned potential proposes how the ions follow a strain or a field, and directions in which it slides are pinned. That can leave one cell's modulus a fifth too high. The moduli are Voigt's averages, an upper bound. Neighbours are counted within 1.32 times the cation's usual distance to its three nearest anions, and their means are over the cations. The mean bond length averages each kind of bond's median. The formation energy is from the elements' crystals and molecules, whose runs had their own cutoff and k-meshes, with no correction. The electrons' responses are plain r²SCAN's. ε∞ is from our DFT code, by perturbation theory on a 3×3×3 mesh, with the cells as VASP had relaxed them. The ions' part of κ is VASP's, with Born charges from a finite field at one k-point. The spectrum is VASP's, of independent electrons on a 3×3×3 mesh, with the empty bands raised by HSE06's shift. Tauc's line is fitted where α is 30,000 to 200,000 per cm, and no gap is given where it ends well below the cells' lowest transitions. The index is at 633 nm, from our DFT code's ε∞, with that spectrum's dispersion.", "check_against_measurements": {"summary": "Against measurements on dense films and bulk glasses of oxides and oxynitrides, this method's mean error, and its root-mean-square error in a change, were: density 1% low and 5% (45 cases); Young's modulus 18% low and 21% (29 cases); index 1% high and 3% (34 cases); dielectric constant κ 3% low and 37% (76 cases); Tauc gap 13% low and 23% (31 cases, and 1 with no value). Over amorphous materials of all sorts, they were 1% high and 2% for 50 bond lengths, and 1% high and 13% for 53 coordination numbers. No formation energy or thermal conductivity was compared. Those cases had ε∞ from VASP's finite field at one k-point, so the index and κ with our DFT code's ε∞ haven't been compared with measurements.", "properties": {"density": {"bar": "met", "least_change_taken_as_resolved": "12%"}, "Young's modulus": {"bar": "missed, with an error in a change of 21% (23% among films), against a bar of 11% and 64% for predicting no change", "least_change_taken_as_resolved": "26%"}, "refractive index": {"bar": "missed, with an error in a change of 4.1% among films, against a bar of 3.5% and 19% for predicting no change", "least_change_taken_as_resolved": "7%"}, "dielectric constant κ": {"bar": "missed, with an error in a change of 37% (45% among films), against a bar of 15% and 90% for predicting no change", "least_change_taken_as_resolved": "57%"}, "mean bond length": {"bar": "missed, with an error in a change of 2.7% among films, against a bar of 2% and 22% for predicting no change", "least_change_taken_as_resolved": "4%"}, "mean coordination number": {"bar": "missed, with an error in a change of 13% (15% among films), against a bar of 10% and 69% for predicting no change", "least_change_taken_as_resolved": "17%"}}}, "atoms_in_the_cell": {"Ga": 4, "O": 66, "Sn": 21, "W": 6}, "density_g_per_cm3": 6.517, "youngs_modulus_gpa": 107.601, "mean_coordination": 5.581, "mean_bond_length_angstrom": 2.009, "formation_energy_ev_per_atom": -1.855, "static_dielectric_constant": 17.188, "refractive_index": 2.114, "tauc_gap_ev": 3.318, "bulk_modulus_gpa": 98.699, "shear_modulus_gpa": 40.81, "electronic_dielectric_constant": 4.259, "hse06_gap_between_levels_at_gamma_ev": 2.676, "failures": [], "structure_from_the_learned_potential": {"cubic_cell_side_angstrom": 10.82, "positions_angstrom": {"Ga": [[8.58, 7.242, 9.175], [10.144, 7.135, 6.228], [3.83, 9.189, 5.907], [4.839, 1.636, 6.376]], "O": [[2.428, 3.746, 3.274], [4.168, 6.137, 0.826], [0.042, 9.916, 3.74], [3.156, 1.163, 9.468], [9.37, 6.743, 1.766], [10.283, 1.926, 10.061], [0.692, 2.512, 1.562], [6.475, 6.852, 5.441], [3.775, 7.754, 6.894], [5.117, 2.342, 8.1], [9.496, 1.703, 3.583], [9.44, 0.692, 5.839], [4.311, 10.694, 7.063], [10.164, 0.077, 1.435], [8.924, 5.738, 6.192], [2.571, 10.139, 4.996], [2.903, 3.259, 0.146], [8.154, 3.273, 5.63], [0.878, 6.953, 7.418], [1.404, 1.038, 7.141], [10.131, 7.609, 10.083], [4.994, 0.447, 1.82], [7.427, 0.995, 0.008], [6.928, 7.091, 9.922], [3.218, 5.728, 4.824], [0.419, 8.435, 1.812], [1.702, 0.137, 0.426], [8.67, 3.357, 1.49], [7.545, 5.172, 3.877], [6.65, 5.182, 7.574], [7.925, 9.261, 0.304], [2.831, 9.234, 2.177], [5.274, 3.95, 10.256], [1.239, 4.698, 6.017], [10.414, 3.255, 7.509], [2.397, 9.46, 8.421], [5.666, 4.025, 5.495], [6.994, 9.355, 6.698], [7.746, 8.275, 2.988], [1.653, 5.882, 2.041], [0.111, 9.471, 6.723], [1.93, 0.629, 2.995], [3.558, 5.373, 8.338], [9.02, 8.404, 5.188], [0.189, 4.664, 10.66], [7.822, 3.161, 9.191], [5.572, 8.411, 1.311], [7.372, 10.739, 4.345], [1.812, 3.095, 8.688], [0.252, 6.977, 4.521], [4.108, 9.404, 10.349], [8.452, 0.219, 8.519], [1.837, 7.557, 10.451], [8.742, 5.426, 9.269], [4.948, 9.3, 4.422], [6.985, 2.315, 3.488], [9.283, 8.04, 7.755], [0.795, 2.178, 5.071], [6.981, 5.375, 0.966], [4.887, 3.994, 2.646], [3.202, 3.029, 6.41], [10.421, 4.414, 3.462], [10.748, 10.16, 9.466], [6.735, 1.329, 6.486], [5.69, 10.751, 9.313], [4.36, 1.589, 4.566]], "Sn": [[3.781, 3.564, 9.012], [9.804, 8.114, 3.315], [3.875, 10.75, 3.37], [0.71, 0.077, 5.409], [0.637, 8.494, 8.756], [4.013, 3.692, 4.537], [6.902, 1.476, 8.687], [8.886, 9.872, 6.914], [0.289, 6.538, 0.627], [3.266, 4.578, 1.556], [6.107, 10.277, 0.524], [9.786, 3.756, 9.338], [1.418, 1.98, 10.47], [6.77, 4.998, 9.601], [2.686, 6.137, 6.794], [9.205, 0.031, 10.456], [6.902, 8.775, 4.804], [6.893, 4.045, 2.454], [1.319, 5.339, 4.033], [7.36, 7.383, 1.183], [3.519, 7.96, 0.785]], "W": [[1.0, 10.251, 1.965], [7.912, 1.608, 4.922], [1.204, 2.817, 6.742], [3.782, 10.464, 8.863], [7.205, 5.228, 5.8], [10.086, 2.959, 2.498]]}}, "structure_relaxed_by_dft": {"cubic_cell_side_angstrom": 10.79, "positions_angstrom": {"Ga": [[8.52, 7.266, 9.186], [10.122, 7.131, 6.221], [3.837, 9.162, 5.906], [4.891, 1.684, 6.334]], "O": [[2.408, 3.738, 3.264], [4.165, 6.118, 0.827], [0.05, 9.888, 3.74], [3.173, 1.16, 9.434], [9.339, 6.712, 1.77], [10.244, 1.928, 10.032], [0.719, 2.522, 1.533], [6.433, 6.803, 5.418], [3.783, 7.731, 6.915], [5.126, 2.353, 8.075], [9.485, 1.692, 3.58], [9.423, 0.681, 5.829], [4.327, 10.69, 7.021], [10.137, 0.118, 1.448], [8.895, 5.727, 6.16], [2.562, 10.096, 4.997], [2.89, 3.231, 0.142], [8.13, 3.278, 5.584], [0.883, 6.93, 7.411], [1.362, 1.046, 7.141], [10.102, 7.607, 10.057], [4.968, 0.447, 1.805], [7.41, 1.001, 0.041], [6.846, 7.081, 9.9], [3.217, 5.718, 4.82], [0.403, 8.422, 1.786], [1.718, 0.123, 0.426], [8.659, 3.347, 1.46], [7.49, 5.162, 3.842], [6.618, 5.133, 7.545], [7.91, 9.214, 0.276], [2.814, 9.191, 2.196], [5.252, 3.935, 10.251], [1.201, 4.707, 5.988], [10.364, 3.28, 7.49], [2.383, 9.459, 8.386], [5.64, 3.931, 5.504], [6.946, 9.31, 6.688], [7.723, 8.279, 2.968], [1.654, 5.882, 2.031], [0.107, 9.411, 6.708], [1.944, 0.647, 2.978], [3.534, 5.349, 8.345], [8.982, 8.378, 5.169], [0.208, 4.668, 10.617], [7.797, 3.161, 9.187], [5.55, 8.39, 1.347], [7.352, 10.696, 4.331], [1.798, 3.081, 8.656], [0.257, 6.979, 4.5], [4.123, 9.338, 10.288], [8.435, 0.209, 8.506], [1.838, 7.538, 10.412], [8.709, 5.439, 9.265], [4.935, 9.256, 4.399], [6.975, 2.277, 3.448], [9.232, 8.019, 7.741], [0.809, 2.169, 5.061], [6.962, 5.354, 0.96], [4.87, 3.978, 2.633], [3.173, 3.049, 6.4], [10.387, 4.4, 3.454], [10.74, 10.153, 9.456], [6.77, 1.32, 6.483], [5.695, 10.728, 9.291], [4.343, 1.587, 4.542]], "Sn": [[3.773, 3.531, 8.994], [9.776, 8.105, 3.301], [3.863, 10.714, 3.365], [0.713, 0.073, 5.422], [0.638, 8.484, 8.736], [3.988, 3.682, 4.519], [6.897, 1.477, 8.669], [8.838, 9.84, 6.9], [0.287, 6.531, 0.619], [3.251, 4.557, 1.538], [6.094, 10.244, 0.523], [9.751, 3.765, 9.323], [1.412, 1.943, 10.418], [6.734, 4.994, 9.571], [2.687, 6.12, 6.791], [9.186, 0.034, 10.44], [6.873, 8.721, 4.794], [6.874, 4.005, 2.425], [1.312, 5.34, 4.013], [7.325, 7.353, 1.19], [3.509, 7.94, 0.78]], "W": [[1.001, 10.229, 1.969], [7.916, 1.589, 4.889], [1.196, 2.841, 6.727], [3.803, 10.428, 8.811], [7.193, 5.179, 5.775], [10.075, 2.946, 2.473]]}}, "run_times": ["r²SCAN response to a field in our DFT code, 4 runs (97 to 102 atoms): 28 to 31 s each on one H100."]}